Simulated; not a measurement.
{"formula": "PbF2", "space_group": "Fm-3m", "property": "relaxed structure and ground state", "method": {"name": "r²SCAN", "program": "VASP 6.6.1", "in_general": "The crystal is relaxed with density functional theory in VASP, a plane-wave PAW code, using r²SCAN, a meta-GGA functional, with spin. DFT starts from a learned potential's guess (PET-MAD or PET-OMat) where that lies near the starting structure, and from the starting structure too where the guess goes far. A few collinear magnetic orders are tried wherever a moment survives, and the relaxation keeps the starting symmetry unless such an order lowers it. All this is at 0 K, for perfectly ordered crystals, without zero-point energy, spin–orbit coupling, a Hubbard U or long-range dispersion forces. VASP gives the energies, forces and stresses, and our own optimiser moves the atoms and the cell, with the stress corrected for the finite cutoff.", "caveats": ["Spin–orbit coupling, which is left out, may narrow this gap. In our tests on 186 insulators with lead, pooled over methods from PBE and r²SCAN to hybrids and G₀W₀, it took 0.3 eV off the gap in the median, and up to 1.4."]}, "values": {"volume_Å3_per_atom": 17.33, "density_g_per_cm3": 7.83, "formation_energy_eV_per_atom": -2.565, "cohesive_energy_eV_per_atom": 4.06, "band_gap_eV": 4.94, "least_direct_gap_eV": 5.08, "magnetic_order": "none"}, "structure": {"cell": {"a": 5.924}, "sites": [["Pb", "4a", 0, 0, 0], ["F", "8c", 0.25, 0.25, 0.25]], "relaxed_in": "r²SCAN", "starting_structure": "a measured one from the Crystallography Open Database", "before_relaxation": {"space_group": "Fm-3m", "cell": {"a": 5.94}, "sites": [["Pb", "4a", 0, 0, 0], ["F", "8c", 0.25, 0.25, 0.25]]}}, "measured": ["Measured at an unlisted temperature: a = 5.940 Å (Achary and Tyagi, Powder Diffraction, 2005; COD 9014557). The relaxed volume is 0.8% smaller."], "notes_on_the_results": {"notes": ["Relaxed PbF₂: space group Fm-3m, 3 atoms in the primitive cell, 17.33 Å³ per atom, 7.83 g/cm³", "Neighbours: Pb has 8 F at 2.57 Å [PbF₈ cube]. F has 4 Pb at 2.57 Å.", "Formation energy: −2.565 eV per atom, from fcc Pb (space group Fm-3m) and F₂ molecules.", "Magnetism: no moments survive from a start with parallel spins.", "Band gap (r²SCAN): 4.94 eV, indirect, from W to X. The least direct gap is 5.08 eV, at X. Spin–orbit coupling, which is left out, may narrow this gap. In our tests on 186 insulators with lead, pooled over methods from PBE and r²SCAN to hybrids and G₀W₀, it took 0.3 eV off the gap in the median, and up to 1.4."]}, "run_times": {"this_calculation": ["VASP, r²SCAN single point (3 atoms, 5×5×5 k-mesh, spin-polarised, light settings): 22 s on 4 vCPUs (Intel Xeon).", "The learned potential PET-OMat, finite-difference Hessian to precondition DFT's relaxation, 2 runs (3 atoms): 9 s each on 4 vCPUs (AMD EPYC).", "VASP, r²SCAN relaxation, 2 runs (3 atoms, 3 steps): 49 s (5×5×5 k-mesh) and 71 s (7×7×7 k-mesh) on 4 vCPUs (Intel Xeon).", "VASP, r²SCAN single point with band energies (3 atoms, 6×6×6 k-mesh, bands at 56 k-points): 39 s on 4 vCPUs (Intel Xeon).", "Together these used 13 vCPU-minutes."]}}